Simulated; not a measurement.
{"formula": "CaSb6S8I4", "space_group": "P-1", "property": "electric field gradients and quadrupole couplings", "method": {"name": "r²SCAN+rVV10", "program": "dft", "known_error": "In our tests on 74 crystals, 83 quadrupole couplings of various elements lay typically 10% from the measured ones, and within 25% four times in five, though small ones can be far off."}, "notes": ["The gradients are for atoms at rest. Vzz is the tensor's principal value of largest size. A coupling is the size of eQVzz/h, for the isotope's tabulated quadrupole moment Q (Stone, IAEA, INDC(NDS)-0833, 2021). A site's number counts its element's sites in the structure's order.", "Spin–orbit coupling is left out, which can move the gradients at and beside Sb and I. In our tests it moved some heavy elements' by next to nothing, and Bi's in Bi₂Se₃ by over half.", "The remaining notes are on the crystal's structure and ground state.", "The gap in r²SCAN+rVV10 is typically 20 to 30% too narrow, by our tests.", "With spin–orbit coupling a gap in r²SCAN+rVV10 is usually too narrow, so it needn't be nearer the real one than the gap without."], "caution": "Some of these results are doubtful; see the notes after them.", "values": {"sites": {"Ca": {"Vzz_1e21_V_per_m2": -2.16, "asymmetry": 0.16, "isotope": "43Ca", "quadrupole_coupling_size_MHz": 2.13, "highest_NQR_line_MHz": 0.454}, "Sb1": {"Vzz_1e21_V_per_m2": -23.2, "asymmetry": 0.11, "isotope": "121Sb", "quadrupole_coupling_size_MHz": 305, "highest_NQR_line_MHz": 91.3}, "Sb2": {"Vzz_1e21_V_per_m2": -18.7, "asymmetry": 0.22, "isotope": "121Sb", "quadrupole_coupling_size_MHz": 245, "highest_NQR_line_MHz": 72.8}, "Sb3": {"Vzz_1e21_V_per_m2": -19.5, "asymmetry": 0.23, "isotope": "121Sb", "quadrupole_coupling_size_MHz": 257, "highest_NQR_line_MHz": 76.2}, "S1": {"Vzz_1e21_V_per_m2": -10.5, "asymmetry": 0.72, "isotope": "33S", "quadrupole_coupling_size_MHz": 17.7, "highest_NQR_line_MHz": 9.58}, "S2": {"Vzz_1e21_V_per_m2": -10.6, "asymmetry": 0.57, "isotope": "33S", "quadrupole_coupling_size_MHz": 17.8, "highest_NQR_line_MHz": 9.39}, "S3": {"Vzz_1e21_V_per_m2": 7.69, "asymmetry": 0.46, "isotope": "33S", "quadrupole_coupling_size_MHz": 12.9, "highest_NQR_line_MHz": 6.68}, "S4": {"Vzz_1e21_V_per_m2": -13.1, "asymmetry": 0.15, "isotope": "33S", "quadrupole_coupling_size_MHz": 22.0, "highest_NQR_line_MHz": 11.1}, "I1": {"Vzz_1e21_V_per_m2": 17.3, "asymmetry": 0.91, "Vzz_axis": "towards a neighbouring Sb", "isotope": "127I", "quadrupole_coupling_size_MHz": 288, "highest_NQR_line_MHz": 77.3}, "I2": {"Vzz_1e21_V_per_m2": 32.4, "asymmetry": 0.67, "Vzz_axis": "towards a neighbouring Sb", "isotope": "127I", "quadrupole_coupling_size_MHz": 539, "highest_NQR_line_MHz": 150}}}, "structure": {"cell": {"a": 7.278, "b": 8.988, "c": 9.076, "alpha": 91.64, "beta": 107.99, "gamma": 95.82}, "sites": [["Ca", "1a", 0, 0, 0], ["Sb", "2i", 0.2152, 0.2979, 0.7734], ["Sb", "2i", 0.2446, 0.9303, 0.437], ["Sb", "2i", 0.2512, 0.6419, 0.1488], ["S", "2i", 0.0847, 0.3164, 0.0067], ["S", "2i", 0.0894, 0.0185, 0.7173], ["S", "2i", 0.103, 0.6448, 0.3937], ["S", "2i", 0.3555, 0.9205, 0.1988], ["I", "2i", 0.3406, 0.2813, 0.448], ["I", "2i", 0.3518, 0.6716, 0.8531]], "relaxed_in": "r²SCAN+rVV10", "starting_structure": "a guess, made by putting other elements into another crystal's structure, and relaxing or resizing it with learned potentials"}, "ground_state": {"method": "r²SCAN+rVV10", "program": "dft", "energy_above_hull_meV_per_atom": 0, "magnetic_order": "none"}, "notes_on_the_results": {"notes": ["By Löwdin's projections, I1's p orbital along the axis of Vzz holds 1.69 electrons, and the two across it 1.82 each on average; I2's p orbital along the axis of Vzz holds 1.60 electrons, and the two across it 1.85 each on average. These counts move charge from anions to cations, so they compare only between sites with like neighbours, and to about 0.03 electron. In our tests such counts followed large changes of a gradient, but not always those of about 10%.", "Where the asymmetry is near 1, Vzz's sign and axis say little."]}, "run_times": {"this_property": ["r²SCAN+rVV10 single point with electric field gradients (19 atoms, 72 k-points): 27 s on 16 vCPUs (Intel Xeon).", "r²SCAN+rVV10 single point (19 atoms, 72 k-points): 40 s on 16 vCPUs (Intel Xeon).", "Together these used 18 vCPU-minutes."]}}